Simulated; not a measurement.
{"material": "amorphous HfAl₂O₅", "defect": "interstitial K", "method": "These results are calculated by density functional theory, in the hybrid HSE06 unless a key names another functional. The film is modelled by 6 periodic cells, with no surface, which were chosen from 8 for a low energy and a wide gap. First the learned potential PET-MAD-S 1.6 quenched them from the melt at about 70 K/ps, with springs to keep hot anions from pairing. r²SCAN then aged each by keeping whichever of over 100 local disturbances lowered it, and r²SCAN+rVV10 relaxed it to zero stress. Plain r²SCAN then relaxed its atoms once more. Each site is a random hollow of a cell. The film only relaxes about the defect, and isn't melted or annealed with it, so an impurity that was there during growth may be bonded otherwise. The search can move the defect by a bond or more, and to another place at each charge. Our plane-wave PAW DFT code relaxed each charge at fixed volume and spin, first in r²SCAN (500 eV) from distorted starts and from the neighbouring charges' structures, and then in HSE06 (450 eV) from the best of those, at the k-point (¼, ¼, ¼), with Γ too for the band edges. Spin–orbit coupling and zero-point motion are left out. Charged cells have Kumagai and Oba's correction, and vertical levels that of Gake et al., both in our own code, with the film's dielectric constants from perturbation theory in r²SCAN, at Γ in one to three of its cells.", "known_error": "In our tests, mostly on vacancies, H and main-group guests in oxides and nitrides, a site's thermodynamic level in HSE06 moved by 0.05 eV in VASP at the same structures (root mean square), by 0.2 in a cell four times as large, and by 0.2 with 60% more starts, which moved a mean of six sites by 0.1. Most hardly moved, and a few by 1 eV or more. Those starts moved HSE06's vertical levels by 0.4 eV, and formation energies in both HSE06 and r²SCAN by 0.2, apart from two sites in Si₃N₄. Where we compared them, HSE06's gaps of such cells lay from about 1.5 eV under measured ones (SiO₂ and AlN) to about 1 over (Nb₂O₅), so whether a level near an edge is in a real film's gap isn't settled.", "check_against_measurements": "In HSE06, eleven vertical levels in amorphous oxides were 0.9 eV from measured absorption, photoemission and detrapping energies (root mean square), which misses our bar of 0.6, though an absorption also has the attraction that these leave out. The error in a change was 1.2 eV, against 2.1 for predicting none. HSE06's thermodynamic levels in two silicate glasses failed against redox potentials in melts: under 80% of pairs were in order, and changes were worse than predicting none. A melt compensates each charge and these cells don't, and the errors follow the defect's charge, by about 1 eV for each unit.", "definitions": "A level is the Fermi level at which two relaxed charges are equal in energy, whatever barrier lies between them. A vertical level keeps the atoms of its first charge, and has no attraction between electron and hole. Each method's edges are its own highest filled and lowest empty levels of the same cell with nothing added. They can be tail states, and they and the film's own traps can lie on the miscoordinated atoms that a fast quench leaves. U is the level at which a charge gains an electron less that at which it loses one. It is given only at sites where every carrier is on or beside the defect, and the spin on the K changes in both steps with no bond between anions made or broken, so its mean needn't be the difference of the mean levels. A carrier counts as spread if under about half of it lies in a sphere of 15 atoms' volume. So small a cell can't hold a shallow, hydrogen-like state. A state with no unpaired electron is spin-restricted. Each method has its own state of each charge, which is the lowest that it found, except that one with a spread carrier has to be 0.7 eV lower to count, and one with a carrier trapped elsewhere 0.5 eV. Charges that weren't tried can be lower, as the film itself can trap further carriers. A bond is any contact within 0.45 Å of the covalent radii's sum that no third atom bridges at over 80°. Formation energies have the Fermi level at the method's own valence edge, and exchange atoms with bcc K. They leave out what the glass itself gained, where undoing the defect shows a gain. If the K held all the change, its formal valence would be the charge. An atom's spin or share is that in its Voronoi cell.", "charges_tried": ["+1", "0"], "site": "4 of 6", "place_angstrom": [7.14, 8.63, 6.78], "the_host_cells_atoms_by_number_of_bonds_in_r2scan": {"Al": {"4": 11, "5": 14, "6": 3}, "Hf": {"5": 1, "6": 5, "7": 7, "8": 1}, "O": {"3": 56, "4": 14}}, "structure_before_relaxing_made_from_the_r2scan_host": {"lattice_angstrom": [[10.934, -0.14, -0.253], [-0.141, 10.723, 0.307], [-0.256, 0.307, 10.741]], "positions_angstrom": {"Al1": [0.9, 2.64, 5.91], "Al2": [6.84, 1.38, 4.79], "Al3": [3.0, 7.56, 7.32], "Al4": [10.13, 5.94, 3.9], "Al5": [8.46, 6.09, 8.1], "Al6": [3.9, 10.09, 0.85], "Al7": [1.89, 6.0, 2.63], "Al8": [7.35, 5.9, 5.12], "Al9": [3.39, 3.3, 1.44], "Al10": [8.33, 7.01, 1.86], "Al11": [2.04, 9.38, 3.43], "Al12": [5.08, 3.22, 9.23], "Al13": [4.95, 5.26, 10.71], "Al14": [5.94, 6.22, 2.27], "Al15": [8.97, 0.22, 1.01], "Al16": [9.82, 8.04, 5.86], "Al17": [10.55, 1.04, 7.69], "Al18": [1.89, 9.73, 9.58], "Al19": [10.2, 8.96, 8.16], "Al20": [4.28, 7.53, 0.59], "Al21": [4.8, 0.83, 2.6], "Al22": [3.01, 4.69, 5.43], "Al23": [5.06, 3.91, 3.64], "Al24": [5.84, 6.25, 7.98], "Al25": [6.7, 0.94, -0.03], "Al26": [0.56, 5.75, 6.93], "Al27": [4.24, 2.04, 6.36], "Al28": [8.37, 3.32, 3.87], "Hf29": [4.0, 7.22, 4.4], "Hf30": [5.2, 9.39, 6.72], "Hf31": [0.33, 3.38, 2.32], "Hf32": [2.12, 2.41, 9.11], "Hf33": [7.44, 0.82, 7.65], "Hf34": [1.56, 6.05, 10.22], "Hf35": [10.25, 0.5, 3.95], "Hf36": [8.27, 3.82, 0.59], "Hf37": [10.69, 8.16, 0.79], "Hf38": [6.69, 8.68, 10.14], "Hf39": [0.94, 0.61, 0.81], "Hf40": [10.09, 3.58, 8.93], "Hf41": [7.44, 9.19, 4.22], "Hf42": [1.86, 10.45, 6.56], "O43": [3.47, 10.21, 2.67], "O44": [1.66, 6.58, 8.1], "O45": [9.22, 10.41, 8.23], "O46": [0.13, 1.85, 9.86], "O47": [1.21, 11.11, 8.51], "O48": [4.93, 4.64, 1.82], "O49": [6.63, 3.05, 3.89], "O50": [6.11, 0.31, 3.58], "O51": [8.25, 7.4, 5.01], "O52": [1.39, 4.44, 6.02], "O53": [7.1, 5.65, 6.84], "O54": [1.16, 10.37, 4.58], "O55": [1.91, 2.19, 1.54], "O56": [6.97, 10.4, 6.09], "O57": [7.01, 7.81, 2.64], "O58": [2.44, 1.8, 5.98], "O59": [3.19, 5.27, 3.77], "O60": [5.22, 0.73, 0.87], "O61": [6.11, 3.84, 10.69], "O62": [9.22, 3.45, 2.39], "O63": [10.06, 10.07, 0.39], "O64": [6.19, 1.78, 9.06], "O65": [8.75, 7.68, 0.3], "O66": [9.27, 7.61, 7.56], "O67": [0.29, 8.8, 9.83], "O68": [1.02, 6.71, 1.07], "O69": [3.43, 6.35, 10.47], "O70": [-0.01, 1.0, 6.14], "O71": [8.74, 4.92, 4.53], "O72": [2.76, 9.15, 8.17], "O73": [6.19, 1.91, 6.39], "O74": [0.29, 9.06, 6.97], "O75": [4.41, 7.23, 2.35], "O76": [7.53, 10.19, 0.2], "O77": [0.53, 2.8, 7.7], "O78": [6.3, 9.81, 8.47], "O79": [2.5, 0.6, 10.35], "O80": [4.18, 0.24, 6.24], "O81": [8.42, 4.79, 9.39], "O82": [3.49, 6.19, 6.14], "O83": [5.21, 9.02, 0.2], "O84": [3.61, 3.36, 10.44], "O85": [7.11, 7.07, 8.9], "O86": [5.04, 4.98, 8.83], "O87": [10.49, 1.15, 1.88], "O88": [10.36, 3.62, 0.23], "O89": [-0.1, 6.77, 5.61], "O90": [3.15, 8.67, 5.77], "O91": [0.32, 2.59, 4.22], "O92": [8.98, 2.14, 7.96], "O93": [8.61, 1.71, 4.59], "O94": [10.08, 5.15, 7.61], "O95": [7.62, 5.42, 1.79], "O96": [0.99, 9.52, 2.05], "O97": [8.11, 1.76, 0.65], "O98": [5.64, 8.34, 5.02], "O99": [4.2, 2.47, 2.83], "O100": [4.32, 3.54, 5.32], "O101": [2.15, 4.62, 1.44], "O102": [9.31, 9.54, 5.07], "O103": [4.77, 7.62, 7.74], "O104": [9.88, 7.18, 2.62], "O105": [5.92, 6.62, 0.36], "O106": [5.86, 5.68, 4.08], "O107": [2.15, 7.62, 3.52], "O108": [1.23, 4.25, 9.55], "O109": [3.85, 2.57, 8.04], "O110": [8.52, 10.3, 2.91], "O111": [0.46, 5.19, 3.32], "O112": [2.63, 8.92, 11.02], "K113": [7.14, 8.63, 6.78]}}, "gap_in_hse06_ev": 5.54, "gap_in_r2scan_ev": 4.41, "levels": [{"charges": "+1/0", "above_valence_edge_in_hse06_ev": 4.59, "below_conduction_edge_in_hse06_ev": 0.95, "above_valence_edge_in_r2scan_ev": 3.71, "notes_on_hse06": ["Here a carrier lies mainly on the film's atoms beyond the defect's first neighbours at charge 0, in a trap that the film has anyway or that the defect made."]}], "states_in_hse06": [{"charge": "+1", "unpaired_electrons": 0, "lowest_of_the_charges_tried_at_fermi_levels": "below 4.59 eV", "formation_energy_in_r2scan_ev": -0.88, "correction_included_in_hse06_ev": 0.36, "bonds_of_the_added_K": "O at 2.29, O at 2.36, O at 2.40, O at 2.45, O at 2.50, O at 2.71, O at 2.76, O at 2.76, O at 2.81, O at 2.97 Å", "unpaired_electrons_tried_in_either_method": [0], "starts": {"HSE06": 1, "r²SCAN": 7}, "largest_force_ev_per_angstrom": 0.021, "relaxed_positions_of_atoms_that_moved_over_0.15_angstrom": {"Al16": [9.95, 8.02, 5.75], "Al19": [10.35, 8.9, 8.13], "Hf30": [4.98, 9.46, 6.73], "Hf33": [7.29, 0.9, 7.67], "O45": [9.24, 10.25, 8.18], "O56": [6.81, 10.54, 6.13], "O66": [9.52, 7.44, 7.56], "O80": [4.11, 0.35, 6.11], "K113": [7.54, 8.49, 7.03]}}, {"charge": "0", "unpaired_electrons": 1, "carriers": "some trapped elsewhere in the film", "lowest_of_the_charges_tried_at_fermi_levels": "above 4.59 eV", "formation_energy_in_r2scan_ev": 2.83, "bonds_of_the_added_K": "O at 2.29, O at 2.36, O at 2.41, O at 2.45, O at 2.51, O at 2.70, O at 2.75, O at 2.77, O at 2.80, O at 2.97 Å", "atoms_with_most_spin": [{"atom": "Hf34", "spin": 0.33, "from_the_added_atom_angstrom": 6.3, "bonds": "O at 1.97, O at 1.97, O at 2.04, O at 2.26, O at 2.27 Å"}, {"atom": "Hf37", "spin": 0.16, "from_the_added_atom_angstrom": 5.2, "bonds": "O at 2.03, O at 2.05, O at 2.08, O at 2.08, O at 2.10, O at 2.29 Å"}], "unpaired_electrons_tried_in_either_method": [1], "starts": {"HSE06": 2, "r²SCAN": 14}, "largest_force_ev_per_angstrom": 0.03, "relaxed_positions_of_atoms_that_moved_over_0.15_angstrom": {"Al5": [8.6, 6.0, 8.15], "Al16": [9.99, 8.02, 5.74], "Al18": [2.02, 9.8, 9.53], "Al19": [10.4, 8.89, 8.11], "Hf30": [5.0, 9.46, 6.76], "Hf33": [7.32, 0.9, 7.68], "Hf37": [10.74, 8.04, 0.66], "O45": [9.29, 10.25, 8.17], "O56": [6.85, 10.55, 6.14], "O66": [9.56, 7.45, 7.52], "O67": [0.44, 8.95, 9.81], "O68": [1.25, 6.79, 1.2], "O72": [2.92, 9.21, 8.12], "O74": [0.42, 9.04, 6.88], "O80": [4.14, 0.35, 6.12], "O83": [5.29, 9.02, 0.39], "O94": [10.05, 4.99, 7.52], "K113": [7.57, 8.49, 7.05]}}]}